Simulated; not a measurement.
{"film": "HfSi", "face": "HfSi(210)", "precursor": "HfI4", "co_reactants": ["SiH4", "H2"], "about": "A calculated cycle of thermal atomic layer deposition (ALD), in growth on one face of the film itself, so it says nothing of nucleation on another material. Its values are calculated, and use a measurement only where they say so. The precursor and the process may never have been tried, and volatility wasn't calculated. * marks an adsorbed species, (g) a gas and (s) a solid. Formulas show which atoms are joined, and no multiple bonds.", "caveat": "In rev-vdW-DF2's tests of this slab with Cl, CO and an adatom, a finer k-mesh than the energies' moved an energy of adsorption by up to 0.004 eV (0.2%), a wider cell (where the site was the same) by 0.009 eV (0.5%), and more held layers by 0.07 eV (4.1%), where the percentages are of those energies' mean size.", "series": ["Thermal ALD on HfSi(210) with SiH4 and then H2, in which the metal's precursor changes", "Thermal ALD on HfSi(210) from HfI4, in which the co-reactant changes", "Thermal ALD from HfI4 and SiH4 and then H2, in which the film or its face changes"], "conditions": "HfI4 at 10 Pa for 2 s, then SiH4 at 100 Pa for 10 s, then H2 at 100 Pa for 10 s, each followed by 5 s in vacuum.", "method": {"slab": "The slab was cut from the crystal at rev-vdW-DF2's lattice (a = 6.878, b = 3.778, c = 5.234 Å), and is 6.0 Å thick, with its lowest 42% of atoms held and Si outermost. In rev-vdW-DF2 it had the lowest surface energy of 39 endings of 9 low-index faces that aren't polar, each in its smallest cell, at chemical potentials midway between those of the film's equilibria with its two neighbouring solids.", "dft": "Plane-wave PAW DFT in our DFT code. Each adsorbed fragment and each step was calculated alone on a slab about 11 to 14 Å wide. Learned potentials proposed poses and paths, and rev-vdW-DF2 gave the structures and the adsorbates' harmonic vibrations. r²SCAN+rVV10, optB88-vdW and RPBE are single points on those. optB88-vdW is close kin to rev-vdW-DF2, so their agreement shows little. RPBE has no dispersion, and can leave a molecule unbound on those structures, which acts as a false barrier to its landing, so its kinetics means little for bulky precursors.", "network": "The steps were listed by rule: the loss of each ligand, the scissions of small fragments, chosen transfers of H and of ligands, and the ways to volatile products. A step outside that list may be faster. A metal complex or silane that any of our cycles doses is taken only in the pose in which it lands, even where a step makes it on the face. Some have a form that is lower by 0.2 to about 2 eV, so such a step can be far too slow.", "rates": "Harmonic transition-state theory, on the adsorbates' own modes less a saddle's lowest, with those under 50 cm⁻¹ raised to that, and ideal gases with their full entropy. There's no tunnelling, and equivalent paths count once. Diffusion and a molecule's landing in its adsorbed state are assumed to have no barrier. An atom joins or leaves a solid, with no barrier, as a bare adatom. On a flat face a lone one usually lies well above the solid, so the last ligand may leave more easily at a real step or island. A metal atom can also do so with one of the face's O, as at a kink, and in a further run with one halogen. Either can give etching, which may or may not be real. Where DFT's layers of a compound film's own elements, or of Al or Zn, gather into islands, atoms also pass straight between those and the solids, which can speed etching as well as growth, though a step's values are a lone adatom's. Other atoms first have to leave theirs.", "simulation": "Our own mean-field rate equations, with 15 sites a nm² and nothing fitted to measurements, ran from the clean face for up to 100 cycles. Residues can go on building up for thousands, so even a growth that isn't marked as still changing may later fall, or stop. By-products never return, one with a metal, Si or B but no C or H leaves no faster than its vapour pressure in that functional allows (where it isn't also a reactant, and the calculated solids and 100 Pa of O2 can make it up; RPBE's is often many powers of ten above the others', and can give false etching), and the face keeps its structure. In a cycle, residues stay on top and block the face, and a solid that their chemical potentials favour is only noted. The precursor was also run by itself, on the steps that all its cycles on this face share, and once more with its metal's carbides, nitrides, oxides and phosphides free to grow and one atomic layer of the film within reach. Any carbon of its own can also become graphite, with no barrier, in a third such run, and in no other. In those three its own O, and its N except on a nitride, are crowded as its other fragments are. No other solid has a surface of its own, so the model can miss the growth of an oxide that ends a real window. The cycles ended sooner only where they repeated exactly, or were very slow to integrate. Any others are marked as still changing if their deposit varied by over 5% plus 0.005 atoms a nm² in the last 30, unless they swing. A swing's mean can depend on the time steps. The metal and each calculated compound of the film's two elements can grow, with no barrier to nucleation or to mixing, though a bare metal atom reaches a compound only through its pure solid, and one atomic layer of the earlier film can react in each cycle, or in the whole of a reactant's run by itself. Many windows rest on that depth. Si or B that nothing takes up stays adsorbed, so its dose limits itself by assumption. Bare foreign adatoms that are under 1e-20 a site name no solid, unless the face also holds islands of them, or bare carbon chains.", "crowding": "A fragment's binding weakens as in DFT's layers of it, or of one with the same two or more atoms other than H, and steeply beyond the densest, which a small cell can make too sharp for a large ligand. Any other, and NH3, is raised by the layer's spreading pressure times its van der Waals footprint, and if it's volatile by at most its binding. Any attraction in DFT's layers is left out, unless single atoms gather into islands. A gas with a calculated vapour pressure counts as volatile above 1e-4 Pa, a sharp switch that can itself start or stop the growth. Only this cycle's own layers lend their curves, so another cycle on this face may crowd the same fragment differently. A molecule that may lie on top of the layer takes almost no room, so one that evaporates slowly can pile up past a layer. A metal complex's saddle is raised as its reactants are, and any other by the mean of its two sides. There are no hydrogen bonds between unlike species, so NH3 and H2O are hindered too much. In 5678 of our rev-vdW-DF2 calculations of a fragment or a saddle in a layer of another, made after this rule was chosen, the mean rise was 0.52 eV, and 0.80 eV by this rule, whose mean error was 0.50 eV (77% of the rises' mean size). 40% of those layers were of O, CO, Cl or F, and 75% on pure metals. A full layer can jam, since a step's products need their whole size in it, which can give a false lack of growth. Growth can be very sensitive to those sizes: making one residue 7% smaller cut one cycle's a hundredfold, and giving fragments that differ only in H their own sizes, in place of one, moved some onsets by over 200 K, in several functionals alike. The model also assumes that H crowds only H, that bare metal atoms crowd only each other, that a co-reactant's own O, N, halogen, Si, B, Al or Zn species crowd only each other (but for O beside a halide or oxide precursor), and that all the rest crowd each other. In DFT's layers those groups do crowd each other. The assumption stands in for a real layer's defects and for reactions on top of it, so the groups' amounts can add up to more than a real face holds. One further run has a single group."}, "checks_against_measurements": ["This model missed our pass mark against published processes (70% of each outcome right, and temperatures within 50 K, better than guessing their median and 75% in order). So did an earlier version, whose cases guided its changes. It ran at its own doses, on flat faces, and is fitted to no case, but wasn't built blind to any. Growth counted, self-limited or not, at any temperature that the paper tried, unless one foreign solid stayed favoured. The figures are rev-vdW-DF2's. Its new cases are too few for a pass. Of 6 processes that grew the metal, it grew it in 3, but all of those are just old cases with one more dose. In 6 that grew an oxide or a nitride, it grew no metal, but nothing else either. For 7 precursors, its temperatures of decomposition were a mean 219 K from the published ones (42% of the absolute temperature; +162 K with its sign), or 120 K (23%; +40 K) if their carbon can become graphite, against 85 K for guessing their median. Many of the published ones are only upper bounds, and one is disputed. On the old cases, which are no test of the changes, it grew the metal in 19 of the 24 that did (RPBE in 4, and rev-vdW-DF2 in 2 if every adsorbate crowds every other), and wrongly in 3 of the 11 that didn't. It was off by 78 K (16%; +58 K) in 18 lowest reported temperatures of growth, against 47 K for guessing, and by 267 K (50%; +255 K) in 8 of decomposition, or 126 K (24%; +37 K) with graphite, against 86 K. Temperatures outside 50 to 650 °C count as those ends, and without graphite 9 of the 15 precursors didn't decompose below 650 °C. Most of the processes that grew the metal burn the ligands of Ru, Rh or Ir, and none confirms the model's growth from a chloride, or of a silicide or an aluminide.", "The model also missed our pass mark on published processes for Co, Cu, Ni, Pt, W and four nitrides, with no silicide or aluminide among them. They were listed beforehand, but the model was then changed after runs on closely related cycles, and a few weren't calculated. In rev-vdW-DF2 it grew the metal in 13 of 15 that did (7 if every adsorbate crowds every other, and 4 in RPBE), though two of those were only a Cu precursor's own decomposition. The count stayed at 13 until more of nitrogen's steps were added, which made it 14, but that came after these results had been seen, so the gain is no test. It grew the metal in just 2 of 12 more that had been set aside as poorer tests. It grew a conducting nitride in 2 of 10 that did, and only from 450 °C. Of 28 that gave an oxide, another nitride or nothing, it wrongly grew the conductor in 11 (4 with that crowding), and nothing in 14. With O₂ or O₃ as the only co-reactant, all 12 processes of Co, Cu, Ni and W really gave oxides, but it gave the metal in 7. It was off by a mean 122 K (23% of the absolute temperature; +89 K with its sign) in 11 lowest reported temperatures of growth, most of all on the nitrides, against 79 K for guessing their median. In 11 temperatures of decomposition, many only bounds and none on Cu or Ni, it was off by 264 K (51%; +264 K), or 135 K (26%; +84 K) with graphite, against 66 K. Those figures count as 650 °C the 2 that didn't grow below that, and the 7 that didn't decompose (1 with graphite).", "Against the tabulated enthalpies of 26 whole reactions of 12 precursors (halides, carbonyls and RuO₄), for each molecule of precursor, the mean absolute error was 1.57 eV (47% of the mean size) in rev-vdW-DF2, 1.59 (47%) in r²SCAN+rVV10, 1.94 (57%) in optB88-vdW and 1.76 (52%) in RPBE. Every one was too far uphill in every method, so the methods' spread doesn't show this error. VASP repeated three of them in all but RPBE, and was a further 0.05 to 0.36 eV uphill (2% to 13% of the error). In rev-vdW-DF2, 93 differences between them of over 0.3 eV (5.1 on average) were 15% off, and 95% had the right sign. So rev-vdW-DF2 missed our pass mark (0.5 eV and 15%). For 3 that burn two precursors' ligands, the mean absolute error was 5.53 eV (8.9% of the mean size) in rev-vdW-DF2, 4.46 (7.1%) in r²SCAN+rVV10, 5.67 (9.1%) in optB88-vdW and 4.88 (7.8%) in RPBE. So rev-vdW-DF2 missed our pass mark (the same).", "Against 15 barriers of small molecules on Ru, Rh, Ir and NiAl, derived from measurements (three are those of functionals that match molecular beams, one of them RPBE), the mean absolute error was 0.41 eV (46% of the mean size) in rev-vdW-DF2, 0.50 (55%) in r²SCAN+rVV10, 0.35 (39%) in optB88-vdW and 0.16 (18%) in RPBE. On average rev-vdW-DF2 put the 7 from the gas 0.56 eV (77%) too low, the 5 splittings on the surface 0.29 eV (31%) too low and the 3 recombinations 0.28 eV (22%) too high. In rev-vdW-DF2, 29 differences between them of over 0.2 eV (0.87 on average) were 58% off, and 86% had the right sign. So rev-vdW-DF2 missed our pass mark (0.2 eV and 25%, with differences under 50% off and 85% right in sign). RPBE met it. Trends between faces are barely tested. No measured case had a halogen, a precursor or a large ligand, or was on Mo or a silicide.", "Against 9 binding energies of H, O and small molecules on Ru, Rh and Ir, derived from measurements, the mean absolute error was 0.33 eV (29% of the mean size) in rev-vdW-DF2, 0.49 (43%) in r²SCAN+rVV10, 0.33 (29%) in optB88-vdW and 0.29 (25%) in RPBE. In rev-vdW-DF2, all of them were too strong. RPBE's error is mostly that of NH₃ and two alkanes, which it binds too weakly or not at all. In rev-vdW-DF2, 7 differences between them of over 0.2 eV (0.61 on average) were 25% off, and 100% had the right sign. So rev-vdW-DF2 missed our pass mark (0.2 eV and 25%, with differences under 50% off and 85% right in sign). Trends between faces are barely tested. No measured case had a halogen, a precursor or a large ligand, or was on Mo or a compound."], "this_network": {"fragments": 25, "steps": {"with a saddle": 28, "with no saddle on their lowest proposed path": 2, "with an estimated top": 3, "dropped, since a fragment of theirs falls apart by itself": 1, "left out for want of a value": 1}, "layers": 6, "left_out": ["SiH4* + I* → SiH3* + HI*"]}, "how_steps_are_given": "Each functional's list is the reaction energy and the barrier (electronic, in eV), and log10 of the rate constant per second at 200, 300 and 400 °C. All are for the bare face, and count from reactants that lie apart, so crowding changes them. A rate is the constant times each reactant's coverage, and a landing's is for one site at its dose's pressure. The bonds and the prefactor are rev-vdW-DF2's, and the prefactor goes with the electronic barrier at 300 °C. The lists of fastest steps rank only scissions, chosen transfers and desorption, and not additions or most other reverse steps, which may be faster.", "cycle": {"simulation": "rev-vdW-DF2's at 450 °C", "outcome": "self-limited growth, off the film's composition", "its last cycle's balance for each Hf atom, to two figures, without traces but with side reactions, which an endless supply of gas can make huge": "HfI4(g) + 2.1 SiH4(g) → 0.95 HfSi2(s) + 0.048 HfSi(s) + 0.12 SiH3I(g) + 2 H2(g) + 3.9 HI(g)", "route": "One closed route along that cycle's net flows, for one unit of HfSi2. Others run beside it, so its net reaction needn't be the balance. On balance this route takes up no H2.", "net": {"reaction": "HfI4(g) + 2 SiH4(g) → HfSi2(s) + 2 H2(g) + 4 HI(g)", "electronic energy, and free energy at 200, 300 and 400 °C with each gas at 1 bar, in eV": {"rev-vdW-DF2": [2.84, 1.01, 0.68, 0.34], "r²SCAN+rVV10": [3.18, 1.36, 1.03, 0.68], "optB88-vdW": [3.42, 1.6, 1.27, 0.93], "RPBE": [3.37, 1.55, 1.22, 0.88]}, "agreement": "The functionals agree on the sign at 300 °C, where they differ by up to 0.59 eV, or 56% of its mean size."}, "doses": [{"dose": "HfI4", "sum": "HfI4(g) → HfI4*", "steps": [{"step": "HfI4(g) → HfI4*", "rev-vdW-DF2": [-3.42, 0.0, 3.5, 3.4, 3.4], "r²SCAN+rVV10": [-3.56, 0.0, 3.5, 3.4, 3.4], "optB88-vdW": [-3.4, 0.0, 3.5, 3.4, 3.4], "RPBE": [-1.46, 0.0, 3.5, 3.4, 3.4]}]}, {"dose": "SiH4", "sum": "HfSi(s) + HfI4* + 2 SiH4(g) → HfSi2(s) + HfI3* + 4 H2(g) + Si* + I*", "steps": [{"step": "HfI4* → HfI3* + I*", "rev-vdW-DF2": [0.05, 0.17, 10.5, 10.8, 11.0], "r²SCAN+rVV10": [0.03, 0.18, 10.3, 10.7, 10.9], "optB88-vdW": [0.04, 0.19, 10.2, 10.6, 10.8], "RPBE": [-0.16, 0.22, 9.9, 10.3, 10.6], "bonds_at_the_saddle": "Hf–I 3.47 Å", "log10_prefactor": 12.3}, {"step": "SiH4(g) → SiH4*", "times": "2", "rev-vdW-DF2": [-1.21, 0.0, 5.2, 5.1, 5.1], "r²SCAN+rVV10": [-1.31, 0.0, 5.2, 5.1, 5.1], "optB88-vdW": [-1.14, 0.0, 5.2, 5.1, 5.1], "RPBE": [-0.58, 0.0, 5.2, 5.1, 5.1]}, {"step": "SiH4* → SiH3* + H*", "times": "2", "rev-vdW-DF2": [-0.03, 0.19, 11.7, 11.9, 12.2], "r²SCAN+rVV10": [-0.05, 0.22, 11.4, 11.7, 12.0], "optB88-vdW": [0.04, 0.22, 11.4, 11.8, 12.0], "RPBE": [0.07, 0.23, 11.3, 11.7, 11.9], "bonds_at_the_saddle": "Si–H 1.89 Å", "log10_prefactor": 13.7}, {"step": "SiH3* → SiH2* + H*", "times": "2", "rev-vdW-DF2": [0.03, 0.23, 11.2, 11.6, 11.8], "r²SCAN+rVV10": [0.08, 0.27, 10.9, 11.3, 11.6], "optB88-vdW": [0.03, 0.26, 10.9, 11.3, 11.6], "RPBE": [0.07, 0.25, 11.0, 11.4, 11.6], "bonds_at_the_saddle": "Si–H 1.98 Å", "log10_prefactor": 13.6}, {"step": "SiH2* → SiH* + H*", "times": "2", "rev-vdW-DF2": [0.29, 0.57, 7.9, 8.9, 9.6], "r²SCAN+rVV10": [0.37, 0.62, 7.4, 8.5, 9.2], "optB88-vdW": [0.31, 0.6, 7.6, 8.6, 9.3], "RPBE": [0.38, 0.58, 7.8, 8.8, 9.5], "bonds_at_the_saddle": "Si–H 2.15 Å", "log10_prefactor": 13.9}, {"step": "SiH* → Si* + H*", "times": "2", "rev-vdW-DF2": [-0.11, 0.29, 10.8, 11.2, 11.5], "r²SCAN+rVV10": [-0.16, 0.29, 10.7, 11.1, 11.5], "optB88-vdW": [-0.02, 0.39, 9.7, 10.3, 10.8], "RPBE": [-0.07, 0.35, 10.1, 10.7, 11.1], "bonds_at_the_saddle": "Si–H 1.92 Å", "log10_prefactor": 13.7}, {"step": "HfSi(s) + Si* → HfSi2(s)", "reaction_energy_eV": {"rev-vdW-DF2": -0.21, "r²SCAN+rVV10": -0.19, "optB88-vdW": -0.21, "RPBE": -0.19}}, {"step": "2 H* → H2*", "times": "4", "rev-vdW-DF2": [0.09, 0.67, 6.5, 7.7, 8.6], "r²SCAN+rVV10": [0.1, 0.71, 6.1, 7.4, 8.3], "optB88-vdW": [0.05, 0.66, 6.6, 7.8, 8.6], "RPBE": [-0.03, 0.62, 7.1, 8.2, 9.0], "bonds_at_the_saddle": "H–H 1.29 Å", "log10_prefactor": 13.6}, {"step": "H2* → H2(g)", "times": "4", "rev-vdW-DF2": [0.38, 0.38, 11.0, 11.6, 11.9], "r²SCAN+rVV10": [0.44, 0.44, 10.4, 11.1, 11.5], "optB88-vdW": [0.37, 0.37, 11.2, 11.7, 12.1], "RPBE": [0.18, 0.18, 13.0, 13.1, 13.1], "log10_prefactor": 14.9}]}, {"dose": "H2", "sum": "HfI3* + 2 H2(g) + Si* + I* → HfSi(s) + 4 HI(g)", "steps": [{"step": "HfI3* → HfI2* + I*", "rev-vdW-DF2": [0.57, 0.57, 6.9, 7.8, 8.5], "r²SCAN+rVV10": [0.65, 0.65, 6.0, 7.1, 7.9], "optB88-vdW": [0.53, 0.53, 7.1, 8.0, 8.6], "RPBE": [0.38, 0.45, 7.5, 8.4, 9.0], "bonds_at_the_saddle": "Hf–I 4.19 Å", "log10_prefactor": 12.8}, {"step": "HfI2* → HfI* + I*", "rev-vdW-DF2": [1.01, 1.01, 2.4, 4.3, 5.5], "r²SCAN+rVV10": [1.16, 1.16, 0.8, 3.0, 4.5], "optB88-vdW": [0.98, 0.98, 2.7, 4.4, 5.6], "RPBE": [0.95, 0.96, 2.2, 4.0, 5.2], "bonds_at_the_saddle": "Hf–I 4.23 Å", "log10_prefactor": 13.2}, {"step": "H2(g) → H2*", "times": "2", "rev-vdW-DF2": [-0.38, 0.0, 5.8, 5.7, 5.7], "r²SCAN+rVV10": [-0.44, 0.0, 5.8, 5.7, 5.7], "optB88-vdW": [-0.37, 0.0, 5.8, 5.7, 5.7], "RPBE": [-0.18, 0.0, 5.5, 5.4, 5.4]}, {"step": "HfI* → Hf* + I*", "rev-vdW-DF2": [0.97, 0.97, 2.8, 4.7, 6.0], "r²SCAN+rVV10": [1.16, 1.16, 0.8, 3.0, 4.6], "optB88-vdW": [0.95, 0.95, 3.0, 4.9, 6.1], "RPBE": [0.98, 0.98, 2.7, 4.4, 5.6], "bonds_at_the_saddle": "Hf–I 4.19 Å", "log10_prefactor": 13.2}, {"step": "H2* → 2 H*", "times": "2", "rev-vdW-DF2": [-0.09, 0.58, 7.4, 8.3, 8.9], "r²SCAN+rVV10": [-0.1, 0.61, 7.2, 8.1, 8.7], "optB88-vdW": [-0.05, 0.62, 7.1, 8.0, 8.7], "RPBE": [0.03, 0.65, 6.7, 7.7, 8.4], "bonds_at_the_saddle": "H–H 1.29 Å", "log10_prefactor": 13.4}, {"step": "H* + I* → HI*", "times": "4", "rev-vdW-DF2": [1.31, 1.42, -1.3, 1.3, 3.2], "r²SCAN+rVV10": [1.39, 1.5, -2.2, 0.6, 2.6], "optB88-vdW": [1.35, 1.46, -1.8, 1.0, 2.9], "RPBE": [1.24, 1.36, -0.7, 1.9, 3.6], "bonds_at_the_saddle": "I–H 1.68 Å", "log10_prefactor": 13.8}, {"step": "HI* → HI(g)", "times": "4", "rev-vdW-DF2": [0.74, 0.74, 7.6, 8.8, 9.6], "r²SCAN+rVV10": [0.78, 0.78, 7.2, 8.5, 9.4], "optB88-vdW": [0.76, 0.76, 7.3, 8.6, 9.5], "RPBE": [0.27, 0.27, 12.5, 12.9, 13.1], "log10_prefactor": 15.3}, {"step": "Hf* → Hf(s)", "reaction_energy_eV": {"rev-vdW-DF2": -1.46, "r²SCAN+rVV10": -1.71, "optB88-vdW": -1.49, "RPBE": -1.51}}, {"step": "1/2 Hf(s) + Si* → 1/2 HfSi2(s)", "times": "2", "reaction_energy_eV": {"rev-vdW-DF2": -0.97, "r²SCAN+rVV10": -1.07, "optB88-vdW": -0.96, "RPBE": -0.96}}, {"step": "HfSi2(s) → HfSi(s) + Si*", "reaction_energy_eV": {"rev-vdW-DF2": 0.21, "r²SCAN+rVV10": 0.19, "optB88-vdW": 0.21, "RPBE": 0.19}}]}]}, "competing_reactions": {"fastest_steps_of_each_reactant_and_ligand": {"HfI4*": [{"step": "HfI4* → HfI3* + I*", "values": "as above"}, {"step": "HfI4* + Si* → HfI3* + SiI*", "rev-vdW-DF2": [0.39, 0.48, 7.0, 7.9, 8.6], "r²SCAN+rVV10": [0.49, 0.64, 5.4, 6.6, 7.4], "optB88-vdW": [0.38, 0.54, 6.4, 7.5, 8.2], "RPBE": [0.25, 0.69, 4.8, 6.1, 7.0], "bonds_at_the_saddle": "Hf–I 3.62 Å, I–Si 3.22 Å", "log10_prefactor": 12.2}, {"step": "HfI4* + SiH3* → HfI3* + SiH3I*", "rev-vdW-DF2": [0.25, 0.61, 5.7, 6.9, 7.7], "r²SCAN+rVV10": [0.26, 0.69, 4.8, 6.2, 7.1], "optB88-vdW": [0.3, 0.54, 6.4, 7.5, 8.2], "RPBE": [0.14, 0.68, 5.0, 6.3, 7.3], "bonds_at_the_saddle": "Hf–I 4.01 Å, I–Si 3.02 Å", "log10_prefactor": 12.3}, {"step": "HfI4* → HfI4(g)", "rev-vdW-DF2": [3.42, 3.42, -17.8, -11.7, -7.4], "r²SCAN+rVV10": [3.56, 3.56, -19.3, -12.9, -8.5], "optB88-vdW": [3.4, 3.4, -17.6, -11.5, -7.2], "RPBE": [1.46, 1.46, 3.1, 5.6, 7.3], "log10_prefactor": 18.4}], "SiH4*": [{"step": "SiH4* → SiH3* + H*", "values": "as above"}, {"step": "SiH4* → SiH4(g)", "rev-vdW-DF2": [1.21, 1.21, 3.8, 5.9, 7.4], "r²SCAN+rVV10": [1.31, 1.31, 2.8, 5.1, 6.7], "optB88-vdW": [1.14, 1.14, 4.6, 6.6, 8.0], "RPBE": [0.58, 0.58, 10.5, 11.5, 12.1], "log10_prefactor": 16.6}], "H2*": [{"step": "H2* → H2(g)", "values": "as above"}, {"step": "H2* → 2 H*", "values": "as above"}, {"step": "H2* + I* → HI* + H*", "rev-vdW-DF2": [1.22, 1.43, -1.9, 0.5, 2.2], "r²SCAN+rVV10": [1.29, 1.52, -2.9, -0.3, 1.5], "optB88-vdW": [1.3, 1.5, -2.7, -0.1, 1.7], "RPBE": [1.27, 1.54, -3.1, -0.5, 1.4], "bonds_at_the_saddle": "H–H 1.67 Å, H–I 1.70 Å", "log10_prefactor": 13.1}]}, "the_precursor_alone": {"about": "One dose and purge of the precursor on the clean face at 400 °C, in rev-vdW-DF2's simulation.", "gases_given_off_less_taken_up_per_nm2": {"HfI4(g)": -1.5}, "left_on_each_nm2": {"I*": 0.98, "HfI3*": 0.98, "HfI4*": 0.55, "Si*": 0.06}, "one_of_its_routes": "HfI4(g) → HfI4*", "steps": [{"step": "HfI4(g) → HfI4*", "values": "as above"}]}, "by_thermodynamics": {"about": "Each reactant's most favourable overall reaction by itself or with the film, whatever its rate, among the calculated solids and this network's gases, by rev-vdW-DF2's free energy at 300 °C.", "HfI4": "none", "SiH4": {"reaction": "HfSi(s) + SiH4(g) → HfSi2(s) + 2 H2(g)", "electronic energy, and free energy at 200, 300 and 400 °C with each gas at 1 bar, in eV": {"rev-vdW-DF2": [-0.3, -0.83, -0.92, -1.03], "r²SCAN+rVV10": [-0.18, -0.71, -0.81, -0.91], "optB88-vdW": [-0.16, -0.69, -0.79, -0.89], "RPBE": [-0.02, -0.55, -0.64, -0.74]}, "agreement": "The functionals agree on the sign at 300 °C, where they differ by up to 0.28 eV, or 35% of its mean size."}, "H2": "none"}, "decomposition_in_the_gas": {"method": "Single points in Gaussian bases in our DFT code, on PBE0-D3(BJ) structures, for the single steps that a search with the learned potential OrbMol-v2 found likeliest. Saddles have transition-state theory's rates, and bonds that break without one a ceiling, from rejoining at every collision. The rates are for 10 Pa of the vapour in 100 Pa of N2, and are forward ones alone, so less is lost where the products rejoin. Surfaces, chains and routes of several steps aren't counted, and can be far faster. Against 5 measured rates of silanes' and aluminium alkyls' eliminations at high pressure, the rates were off by a mean factor of 18.1 in ωB97M-V, 19.8 in PBE0-D3(BJ) and 86.0 in r²SCAN-D4. As free-energy barriers, in ωB97M-V, 8 differences between them of over 0.2 eV (0.68 on average) were 29% off, and 100% had the right sign. So ωB97M-V missed our pass mark (tenfold, with differences under 50% off and 85% right in sign). No transition metal's rate was checked, nor the slowing at low pressure. These rates aren't in the simulation.", "HfI4": {"fastest_at_400_°C": "HfI4 → HfI3 + I", "log10 of a ceiling on the calculated channels' forward rate per second at 200, 300 and 400 °C": {"ωB97M-V": [-20.1, -14.1, -10.0], "PBE0-D3(BJ)": [-21.8, -15.4, -11.1], "r²SCAN-D4": [-21.5, -15.2, -10.9], "ωB97M(2)": [-22.6, -16.1, -11.7], "CCSD(T)": [-22.4, -15.9, -11.5]}}, "SiH4": {"fastest_at_400_°C": "SiH4 → SiH2 + H2", "doubts": ["This molecule is one of the check's. At 837 °C and high pressure, ωB97M-V's rate for single molecules is 7.4 times too slow."], "log10 of the calculated channels' forward rate per second at 200, 300 and 400 °C": {"ωB97M-V": [-13.9, -9.4, -6.3], "PBE0-D3(BJ)": [-14.8, -10.2, -6.9], "r²SCAN-D4": [-15.2, -10.5, -7.2], "ωB97M(2)": [-14.9, -10.2, -7.0], "CCSD(T)": [-14.4, -9.8, -6.7]}}, "H2": {"fastest_at_400_°C": "H2 → 2 H", "log10 of a ceiling on the calculated channels' forward rate per second at 200, 300 and 400 °C": {"ωB97M-V": [-39.8, -31.6, -25.8], "PBE0-D3(BJ)": [-38.0, -30.1, -24.5], "r²SCAN-D4": [-39.4, -31.3, -25.6], "ωB97M(2)": [-39.8, -31.6, -25.8], "CCSD(T)": [-40.2, -31.9, -26.1]}}}}, "simulated_growth": {"about": "Simulated every 25 °C. Growth is the metal's atoms a nm² in the last cycle, and counts from 0.15. It's unlimited, as in chemical vapour deposition, if it's over 30 or if a dose of the precursor by itself still deposits over a quarter as much after 200 to 1,900 s of it, on the shared steps, which lack any traps or routes that this cycle's add. That deposit may then still be changing, by tenfold or more. What one reactant deposits otherwise is named at about that share, and etching is a net loss of the metal. Such rates assume an endless supply of gas. Self-limited growth needn't be saturated, since the cycle may clear the residues that stop a reactant by itself. A window is where growth is self-limited, the metal's share of the deposit is within 9 at.% of the film's, the precursor doesn't go on depositing with its residues, and no foreign solid is named. One is named only if it's favoured at the end of every dose (in unlimited growth, of the precursor's), among the elements and the incomplete set of compounds, nearly all binary, that were calculated. The face also has to hold over one atom a nm² of each of its foreign elements, even if only in whole ligands, so a solid may be favoured within a window too. Of several, the one that gains most for each of its atoms is named, though another may be more stable. All four functionals put every checked deposition from a halide, a carbonyl or RuO4 too far uphill, by about half of its enthalpy's mean size, so a lack of growth, or etching, may be false even where they agree.", "rev-vdW-DF2": {"outcomes": {"50 to 425 °C": "no growth of HfSi", "450 to 650 °C": "self-limited growth, off the film's composition"}, "°C": [100, 150, 200, 250, 300, 350, 400], "Hf in a cycle": [0, 0, 0, 0, 0, 0, 0.027], "Si in a cycle": [0, 0, 0, 0, 0, 0.0064, 0.055], "Hf from the precursor alone": [0, 0, 0, 0, 0, 0, 0], "at_400_°C_where_the_cycles_give_no_growth": {"left_on_each_nm2": {"Si*": 15, "HfI3*": 1.9, "I*": 0.34, "HfI4*": 0.12}, "most_limiting_step": "HI* → HI(g), in the dose and purge of H2. Its barrier on the bare face is 0.74 eV. Made ten times faster both ways, it raises the growth a few cycles later from 0.027 to 0.1, the most of 14 tried that pile up no residue. Over the last 20 of 200 more cycles the mean growth is 0.1 with that haste, and 0.027 without."}}, "r²SCAN+rVV10": {"outcomes": {"50 to 500 °C": "no growth of HfSi", "525 to 650 °C": "self-limited growth, off the film's composition"}, "°C": [100, 150, 200, 250, 300, 350, 400], "Hf in a cycle": [0, 0, 0, 0, 0, 0, 0], "Si in a cycle": [0, 0, 0, 0, 0, 0, 0], "Hf from the precursor alone": [0, 0, 0, 0, 0, 0, 0], "at_400_°C_where_the_cycles_give_no_growth": {"left_on_each_nm2": {"Si*": 15, "HfI3*": 2.2}, "most_limiting_step": "HI* → HI(g), in the dose and purge of H2. Its barrier on the bare face is 0.78 eV. Made ten times faster both ways, it raises the growth a few cycles later from 0.0016 to 0.0055, the most of 12 tried that pile up no residue. Over the last 20 of 200 more cycles the mean growth is 0.0056 with that haste, and 0.0016 without."}}, "optB88-vdW": {"outcomes": {"50 to 450 °C": "no growth of HfSi", "475 to 650 °C": "self-limited growth, off the film's composition"}, "°C": [100, 150, 200, 250, 300, 350, 400], "Hf in a cycle": [0, 0, 0, 0, 0, 0, 0.016], "Si in a cycle": [0, 0, 0, 0, 0, 0, 0.032], "Hf from the precursor alone": [0, 0, 0, 0, 0, 0, 0], "at_400_°C_where_the_cycles_give_no_growth": {"left_on_each_nm2": {"Si*": 15, "HfI3*": 1.7, "I*": 0.37, "HfI4*": 0.25}, "most_limiting_step": "HI* → HI(g), in the dose and purge of H2. Its barrier on the bare face is 0.76 eV. Made ten times faster both ways, it raises the growth a few cycles later from 0.016 to 0.056, the most of 16 tried that pile up no residue. Over the last 20 of 200 more cycles the mean growth is 0.056 with that haste, and 0.016 without."}}, "RPBE": {"outcomes": {"50 to 425 °C": "no growth of HfSi", "450 to 625 °C": "self-limited growth, off the film's composition", "650 °C": "self-limited growth, off the film's composition; a dose converts or removes nearly all of the main solid within reach, so the amounts may depend on that assumed depth"}, "°C": [100, 150, 200, 250, 300, 350, 400], "Hf in a cycle": [0, 0, 0, 0, 0, 0, 0.043], "Si in a cycle": [0, 0, 0, 0, 0, 0, 0.087], "Hf from the precursor alone": [0, 0, 0, 0, 0, 0, 0], "at_400_°C_where_the_cycles_give_no_growth": {"left_on_each_nm2": {"Si*": 15}, "most_limiting_step": "HfI* → Hf* + I*, in the dose and purge of HfI4. Its barrier on the bare face is 0.98 eV. Made ten times faster both ways, it raises the growth a few cycles later from 0.043 to 0.14, the most of 11 tried that pile up no residue. Over the last 20 of 200 more cycles the mean growth is 0.14 with that haste, and 0.043 without. It makes a bare adatom, which real growth may not need."}}, "rev-vdW-DF2, if every adsorbate crowds every other": {"50 to 650 °C": "no growth of HfSi"}, "rev-vdW-DF2, if a metal atom can join or leave the film with one halogen, as at a kink": {"50 to 325 °C": "no growth of HfSi", "350 °C": "self-limited growth, off the film's composition", "375 °C": "no growth of HfSi", "400 to 575 °C": "self-limited growth, off the film's composition", "600 to 650 °C": "self-limited growth, off the film's composition; a dose converts or removes nearly all of the main solid within reach, so the amounts may depend on that assumed depth"}}, "one_simulated_cycle": {"about": "Cycle 14 of rev-vdW-DF2's simulation at 450 °C, on each nm². Only the largest amounts are given.", "doses": [{"dose": "HfI4", "gases_given_off_less_taken_up": {"HfI4(g)": -0.25}, "left_after_its_purge": {"Si*": 15, "HfI3*": 1.4, "I*": 0.92, "HfI4*": 0.25}, "change_in_solids": {}}, {"dose": "SiH4", "gases_given_off_less_taken_up": {"H2(g)": 0.85, "SiH4(g)": -0.45, "HfI4(g)": 0.028, "SiH3I(g)": 0.026}, "left_after_its_purge": {"Si*": 15, "HfI3*": 1.3, "I*": 1.0, "HfI4*": 0.23}, "change_in_solids": {"HfSi2(s)": 0.33, "HfSi(s)": -0.26}}, {"dose": "H2", "gases_given_off_less_taken_up": {"HI(g)": 0.83, "H2(g)": -0.42, "HfI4(g)": 0.005}, "left_after_its_purge": {"Si*": 15, "HfI3*": 1.3, "I*": 0.79, "HfI4*": 0.12}, "change_in_solids": {"HfSi(s)": 0.26, "HfSi2(s)": -0.12}}]}, "simulated_window_up_to_400_°C": {"rev-vdW-DF2": "none", "r²SCAN+rVV10": "none", "optB88-vdW": "none", "RPBE": "none", "agreement": "No functional has one.", "rev-vdW-DF2, if every adsorbate crowds every other": "none", "rev-vdW-DF2, if the steps whose tops weren't found have no barrier": "none", "rev-vdW-DF2, if a metal atom can join or leave the film with one halogen, as at a kink": "none"}}